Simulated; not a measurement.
{"formula": "CsRbIn2Cl4", "space_group": "P2/m", "property": "Bader charges", "method": {"name": "r²SCAN+rVV10, with Bader's analysis of the density", "program": "our DFT code", "known_error": "In our tests on over 100 crystals, our DFT code's and VASP's mean charges of an element differed by 0.01 e in the median, and by about 0.3 e at most, in perchlorates, where our DFT code's match a calculation with all the electrons."}, "notes": ["A Bader charge is not an oxidation state: in a salt it's usually smaller, and in an alloy it also counts how the atoms share the space.", "Our own script averages the atoms' charges, and gives any maximum of the density on a bond between two like atoms of a non-metal or metalloid to those atoms.", "The remaining notes are on the crystal's structure and ground state.", "The gap of a halide in r²SCAN+rVV10 is typically 25 to 35% too narrow, by our tests."], "values": {"mean_charges_e": {"Cs": 0.84, "Rb": 0.86, "In": 0.78, "Cl": -0.81}, "mean_basin_volumes_Å3": {"Cs": 38.0, "Rb": 29.2, "In": 32.4, "Cl": 36.4}}, "structure": {"cell": {"a": 7.883, "b": 4.659, "c": 8.094, "beta": 109.92}, "sites": [["Cs", "1a", 0, 0, 0], ["Rb", "1f", 0, 0.5, 0.5], ["In", "1e", 0.5, 0.5, 0], ["In", "1g", 0.5, 0, 0.5], ["Cl", "2m", 0.2626, 0, 0.747], ["Cl", "2n", 0.2688, 0.5, 0.2639]], "relaxed_in": "r²SCAN+rVV10", "starting_structure": "a calculated one from the Alexandria database"}, "ground_state": {"method": "r²SCAN+rVV10", "program": "our DFT code", "energy_above_hull_meV_per_atom": 126, "magnetic_order": "none"}, "run_times": {"this_property": ["Our DFT code, r²SCAN+rVV10 single point with Bader charges (8 atoms, 128 k-points): 59 s on 4 vCPUs (Intel Xeon)."]}}